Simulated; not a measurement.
{"property": "XPS core-level shifts at a defect", "host": "litharge-type SnO", "formula": "SnO", "space_group": "P4/nmm", "defect": "F on a site of O next to N on a site of O", "symbol": "F_O–N_O(0)", "charge": 0, "series": ["Core-level shifts of F in litharge-type SnO", "Core-level shifts of N in litharge-type SnO", "Core-level shifts of the host's atoms around a guest on a site of O next to N on a site of O in litharge-type SnO"], "method": "Every value is calculated by DFT, and not measured, in the plane-wave PAW program VASP 6.6.1. The cell has 120 sites, on a lattice from r²SCAN in our DFT code, with one mean-value k-point, a cutoff of 410 eV and the PAW files F, N, O and Sn_d. The start is the lowest state of this charge in an earlier search of many sites, shapes and spins, in r²SCAN and HSE06. Its relaxation is in the meta-GGA r²SCAN, as a closed shell. That state's bonds, charges and core levels are used to choose at most three atoms, within 5.5 Å of the defect. On that structure, r²SCAN, the screened hybrid HSE06 and the GGA PBEsol give each one's binding energy as the difference of two total energies (ΔSCF), without and with a whole core hole. Its electron leaves the cell, the valence electrons relax, and the atoms and the other core electrons are held. The hole has no spin, and there is no spin–orbit coupling. Such an energy holds a constant of the PAW file, so only its shift is given, from a reference in the same supercell. Our own code aligns each cell with the perfect one by its far atoms' core levels, and takes out the potential of a charged defect's images, as Kumagai and Oba's point charges (Phys. Rev. B 89, 195205) in the crystal's calculated static permittivity. Bader charges are from critic2, with the smooth valence density summed in the whole density's basins, so they can differ from all-electron ones. The warm-ups start from neutral atoms' density, which in a charged cell draws a harmless warning from VASP's mixer (BRMIX).", "definitions": "A positive shift is to a higher binding energy. It's that between two peaks of one sample, with one Fermi level, in the limit of few defects. A defect that moves the Fermi level also moves all the peaks together, which isn't counted. A charged defect's own potential is counted, with no screening by free carriers or by a nearby defect of the other sign. The initial-state part is from the Kohn–Sham core level in the ground state, and the screening part is the rest, which is negative where the electrons screen the hole better than at the reference. The final state is the one that an SCF with a closed shell reached, and there are no satellites, widths or intensities. Few atoms lie beside a dilute defect, so a shift doesn't show that its peak could be seen. A small v is a vacancy.", "lab_check": "This method missed its lab check, whose mark was a mean miss of 25%. On 36 shifts of a host's atom with one or two known bonds changed, r²SCAN's mean miss was 0.63 eV, or 56% of the measured shifts' mean size (59% in HSE06 and 52% in PBEsol). Of the 34 that were measured at 0.3 eV or more, it gave 33 the right sign and 1 almost no shift, but it gave the smaller shift of Si–H in silicon the wrong sign. All are lines of O, C, Si, Ge or As, so no metal's line was checked, and none was measured at a lone defect in a bulk crystal. They are of the same bond at a surface, at an interface or in a film, where its strain, screening and charge differ. Our shift was too large in 13 of the 14 where our defect was charged (mostly O–H), and too small in 15 of the 22 where it was neutral. On 6 shifts between two forms of a guest, mostly in heavily doped or implanted samples, r²SCAN's mean miss was 2.55 eV (89%), with every sign right. Most of that miss is from two shifts in SiO₂ between forms of opposite charge, which it made about 2.5 times too large.", "known_error": "In our tests in r²SCAN, a cell about twice as large moved 35 shifts at 16 charged defects by a mean 0.02 eV (1.5% of their mean size) and at most 0.08, and 12 shifts at 6 neutral ones by a mean 0.04 eV (6%) and at most 0.15, at a deep defect in silicon. A cutoff of 600 eV with harder PAW files for the light elements moved 20 shifts by a mean 0.01 eV (0.7%). Like atoms' core levels in the perfect cells differ by up to 0.04 eV, and mostly by under 0.01, so a shift of under 0.1 eV means little. Searching 61 defects again, with three times the random moves, found a lower state at 7 of their 183 stable charges (4%).", "lines": [{"line": "F 1s", "atom": "F1", "which": "the defect's own F", "neighbours_in_r²SCAN": "4 Sn at 2.30 to 2.44 Å, 3 O at 2.57 to 2.64 Å and 1 N at 2.75 Å", "Bader_charge_in_r²SCAN_e": -0.84, "against": "the line of F_O(+1) in the same crystal", "shift_eV": {"r²SCAN": -0.25, "HSE06": -0.24, "PBEsol": -0.23}, "agreement_between_methods": "The three methods agree on the sign. They span 0.02 eV, or 8% of their mean size.", "parts_in_r²SCAN_eV": {"initial_state": -0.26, "screening": 0.01}, "alignment_and_images_included_in_r²SCAN_eV": -0.16, "reference_sites_in_r²SCAN": [{"neighbours": "4 Sn at 2.37 to 2.38 Å and 4 O at 2.62 to 2.63 Å", "Bader_charge_e": -0.84}]}, {"line": "N 1s", "atom": "N2", "which": "the defect's own N", "neighbours_in_r²SCAN": "4 Sn at 2.16 to 2.20 Å, 1 F at 2.75 Å and 3 O at 2.78 Å", "Bader_charge_in_r²SCAN_e": -1.57, "against": "the line of N_O(-1) in the same crystal", "shift_eV": {"r²SCAN": 0.3, "HSE06": 0.3, "PBEsol": 0.28}, "agreement_between_methods": "The three methods agree on the sign. They span 0.02 eV, or 7% of their mean size.", "parts_in_r²SCAN_eV": {"initial_state": 0.33, "screening": -0.03}, "alignment_and_images_included_in_r²SCAN_eV": 0.16, "reference_sites_in_r²SCAN": [{"neighbours": "4 Sn at 2.17 Å and 4 O at 2.77 to 2.78 Å", "Bader_charge_e": -1.58}]}, {"line": "Sn 3d", "atom": "Sn4", "which": "the Sn whose bonds the defect changes most, or one of several such, which is on or near a site of its own, 2.2 Å from the nearest part of the defect", "neighbours_in_r²SCAN": "1 N at 2.16 Å, 2 O at 2.17 to 2.29 Å and 1 F at 2.44 Å", "Bader_charge_in_r²SCAN_e": 1.25, "against": "the line of Sn in the perfect crystal", "shift_eV": {"r²SCAN": -0.17, "HSE06": -0.17, "PBEsol": -0.16}, "agreement_between_methods": "The three methods agree on the sign. They span 0.01 eV, or 6% of their mean size.", "parts_in_r²SCAN_eV": {"initial_state": -0.06, "screening": -0.11}, "alignment_and_images_included_in_r²SCAN_eV": 0.0, "reference_sites_in_r²SCAN": [{"neighbours": "4 O at 2.23 Å", "Bader_charge_e": 1.32}]}], "structure_in_r²SCAN": {"shape": "One F lies on a 4-fold site of O, with 4 Sn at 2.30 to 2.44 Å, 3 O at 2.57 to 2.64 Å and 1 N at 2.75 Å. One N lies on a 4-fold site of O, with 4 Sn at 2.16 to 2.20 Å, 1 F at 2.75 Å and 3 O at 2.78 Å. Those two atoms are 2.75 Å apart.", "largest_force_eV_per_Å": 0.02, "triplet_above_the_closed_shell_at_this_structure_and_k_point_eV": 0.76, "nearest_and_most_shifted_atoms": {"columns": "atom, x, y and z (Å from the defect's middle), Bader charge (e), and initial-state shift (eV; F 1s, N 1s, O 1s and Sn 3d) from its own site in the perfect crystal, or for one of the defect's own atoms from its reference", "rows": ["F1 0.971 -0.976 -0.003 -0.84 -0.26", "N2 -0.971 0.977 0.003 -1.57 +0.33", "Sn3 0.831 1.154 1.186 +1.25 -0.05", "Sn4 -1.159 -0.825 -1.183 +1.25 -0.06", "Sn5 -1.010 2.851 -1.149 +1.25 -0.19", "Sn6 -2.848 1.021 1.153 +1.25 -0.19", "Sn7 0.896 -2.936 1.200 +1.33 +0.22", "Sn8 2.942 -0.908 -1.197 +1.33 +0.22", "O9 2.792 -2.796 0.007 -1.31 +0.04", "O10 -0.970 -2.756 0.039 -1.31 +0.00", "O11 2.767 0.954 -0.041 -1.31 +0.01", "O12 -2.987 -0.939 -0.022 -1.32 -0.01", "O13 0.955 2.983 0.029 -1.32 -0.01", "O14 -2.938 2.944 -0.003 -1.32 -0.08", "O15 0.887 -4.721 0.011 -1.32 +0.12", "O16 4.737 -0.910 -0.015 -1.32 +0.14", "O17 -1.001 4.822 0.036 -1.31 -0.10", "O18 -4.823 1.014 -0.032 -1.31 -0.11"]}, "references": {"F_O(+1)": "One F lies on a 4-fold site of O, with 4 Sn at 2.37 to 2.38 Å and 4 O at 2.62 to 2.63 Å.", "N_O(-1)": "One N lies on a 4-fold site of O, with 4 Sn at 2.17 Å and 4 O at 2.77 to 2.78 Å."}, "primitive_cell_Å": ["3.8079 0.0000 0.0000", "0.0000 3.8079 0.0000", "0.0000 0.0000 4.9387"], "supercell_matrix": [[-1, -2, 2], [2, 1, 2], [-2, 3, 0]], "nearest_image_Å": 13}, "run_times": ["r²SCAN relaxation in VASP, with core levels and a triplet's single point, 3 runs (120 atoms): 676 to 728 s each on 16 vCPUs (AMD EPYC, Intel Xeon).", "r²SCAN relaxation of the perfect cell in VASP, with core levels (120 atoms): 358 s on 16 vCPUs (Intel Xeon).", "r²SCAN single point in VASP, and its Bader charges in critic2, 4 runs (120 atoms): 302 to 399 s each on 16 vCPUs (AMD EPYC, Intel Xeon).", "r²SCAN single points without a core hole and with each, in VASP, from a semilocal warm-up, 5 runs (120 atoms): 776 to 1,772 s each on 16 vCPUs (AMD EPYC, Intel Xeon).", "HSE06 single point without a core hole, in VASP, from a semilocal warm-up, 4 runs (120 atoms): 1,103 to 1,603 s each on 16 vCPUs (AMD EPYC).", "HSE06 single point with a core hole, in VASP, from a semilocal warm-up, 7 runs (120 atoms): 1,395 to 2,124 s each on 16 vCPUs (AMD EPYC, Intel Xeon).", "PBEsol single points without a core hole and with each, in VASP, from a semilocal warm-up, 5 runs (120 atoms): 269 to 592 s each on 16 vCPUs (AMD EPYC, Intel Xeon).", "PBEsol single point without a core hole, in VASP, from a semilocal warm-up (120 atoms): 191 s on 16 vCPUs (AMD EPYC)."]}